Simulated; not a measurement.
{"series": "Binding of C₂O₄²⁻, to give Pt(II) with n × oxalate, at a net charge of +2 − 2n", "what_changes": "the number of ligands, n", "about": "These values are gathered from the members' own records, and the series may have further members that aren't given here. A pair of members is compared in the methods that have both. The methods disagree on it if two put it in opposite orders, each by more than any stated margin, and it's otherwise too close to tell if one is within that margin. Signs are counted likewise. A percentage is null where the mean size is within the margin. Agreement between methods doesn't show that they're right.", "quantities": [{"quantity": "log₁₀ K of binding, with 12 outer waters", "methods_and_checks": ["Single points in def2-TZVPD and SMD water, with any CCSD(T) in a local approximation (DLPNO) and near its basis limit, on B3LYP-D4's structures and vibrations of the lowest forms that a learned potential proposed, at 25 °C. Any CCSD(T) has ωB97M-V's outer waters. All methods share their arrangements, which scatter by about 6 kJ/mol a solute, so small differences between members may be chance. Against 553 binding constants that were measured, or follow from measured constants, ωB97M-V's values with 12 outer waters were 2.5 powers of ten off on average (50% of their mean size), with a mean error of +1.8. The other methods' average misses were: PBE0-D3(BJ) 3.3, r²SCAN-D4 2.9, CCSD(T) 2.5 (on 131). Between like-charged cases that differ only in the ion or the ligand, the 2741 changes were off by 67% of their measured mean size, and 92% of the 1754 of a power of ten or more had the right sign. Within one oxidation state, the 2708 changes were off by 67% of their measured mean size, and 92% of the 1736 of a power of ten or more had the right sign. The check of ωB97M-V, whose marks were 2 powers of ten, 50% and 85%, was missed."], "members": [{"member": "n = 1", "note": "[Pt(H₂O)₄]²⁺ + C₂O₄²⁻ ⇌ [Pt(C₂O₄)(H₂O)₂] + 2 H₂O.", "ωB97M-V": 10.2, "PBE0-D3(BJ)": 11.2, "r²SCAN-D4": 11.0, "CCSD(T)": 13.9}, {"member": "n = 2", "note": "[Pt(C₂O₄)(H₂O)₂] + C₂O₄²⁻ ⇌ [Pt(C₂O₄)₂]²⁻ + 2 H₂O.", "ωB97M-V": 4.9, "PBE0-D3(BJ)": 4.7, "r²SCAN-D4": 4.7, "CCSD(T)": 5.6}], "agreement": {"margin": 0.5, "all methods": {"on_each_member's_sign": {"agree": 2, "disagree": 0}, "on_each_pair's_order": {"agree": 1, "disagree": 0}}, "PBE0-D3(BJ) against ωB97M-V": {"on_each_member's_sign": {"agree": 2, "disagree": 0}, "on_each_pair's_order": {"agree": 1, "disagree": 0}, "mean_difference": 0.4, "mean_absolute_difference_as_percent_of_the_mean_size": 7.9, "mean_absolute_difference_in_changes_between_members_as_percent_of_their_mean_size": 22.6}, "r²SCAN-D4 against ωB97M-V": {"on_each_member's_sign": {"agree": 2, "disagree": 0}, "on_each_pair's_order": {"agree": 1, "disagree": 0}, "mean_difference": 0.3, "mean_absolute_difference_as_percent_of_the_mean_size": 6.6, "mean_absolute_difference_in_changes_between_members_as_percent_of_their_mean_size": 18.9}, "CCSD(T) against ωB97M-V": {"on_each_member's_sign": {"agree": 2, "disagree": 0}, "on_each_pair's_order": {"agree": 1, "disagree": 0}, "mean_difference": 2.2, "mean_absolute_difference_as_percent_of_the_mean_size": 29.1, "mean_absolute_difference_in_changes_between_members_as_percent_of_their_mean_size": 56.6}}}, {"quantity": "log₁₀ K of binding, with no outer waters", "methods_and_checks": ["Single points in def2-TZVPD and SMD water, with any CCSD(T) in a local approximation (DLPNO) and near its basis limit, on B3LYP-D4's structures and vibrations of the lowest forms that a learned potential proposed, at 25 °C. Each species' form was chosen by ωB97M-V, allowing for outer waters, and so needn't be its lowest without them, or in another method. Against 553 binding constants that were measured, or follow from measured constants, ωB97M-V's values with no outer waters were 9.3 powers of ten off on average (185% of their mean size), with a mean error of +9.3. The other methods' average misses were: PBE0-D3(BJ) 10.0, r²SCAN-D4 10.1, LC-ωPBE-D3(BJ) 10.4, CCSD(T) 9.1 (on 188). Between like-charged cases that differ only in the ion or the ligand, the 2741 changes were off by 121% of their measured mean size, and 93% of the 1754 of a power of ten or more had the right sign. Within one oxidation state, the 2708 changes were off by 120% of their measured mean size, and 93% of the 1736 of a power of ten or more had the right sign. The check of ωB97M-V, whose marks were 2 powers of ten, 50% and 85%, was missed."], "members": [{"member": "n = 1", "note": "[Pt(H₂O)₄]²⁺ + C₂O₄²⁻ ⇌ [Pt(C₂O₄)(H₂O)₂] + 2 H₂O.", "ωB97M-V": 24.1, "PBE0-D3(BJ)": 25.1, "r²SCAN-D4": 26.6, "LC-ωPBE-D3(BJ)": 24.4, "CCSD(T)": 27.9}, {"member": "n = 2", "note": "[Pt(C₂O₄)(H₂O)₂] + C₂O₄²⁻ ⇌ [Pt(C₂O₄)₂]²⁻ + 2 H₂O.", "ωB97M-V": 18.2, "PBE0-D3(BJ)": 18.9, "r²SCAN-D4": 20.0, "LC-ωPBE-D3(BJ)": 18.8, "CCSD(T)": 18.9}], "agreement": {"margin": 0.5, "all methods": {"on_each_member's_sign": {"agree": 2, "disagree": 0}, "on_each_pair's_order": {"agree": 1, "disagree": 0}}, "PBE0-D3(BJ) against ωB97M-V": {"on_each_member's_sign": {"agree": 2, "disagree": 0}, "on_each_pair's_order": {"agree": 1, "disagree": 0}, "mean_difference": 0.85, "mean_absolute_difference_as_percent_of_the_mean_size": 4.0, "mean_absolute_difference_in_changes_between_members_as_percent_of_their_mean_size": 5.1}, "r²SCAN-D4 against ωB97M-V": {"on_each_member's_sign": {"agree": 2, "disagree": 0}, "on_each_pair's_order": {"agree": 1, "disagree": 0}, "mean_difference": 2.15, "mean_absolute_difference_as_percent_of_the_mean_size": 10.2, "mean_absolute_difference_in_changes_between_members_as_percent_of_their_mean_size": 11.9}, "LC-ωPBE-D3(BJ) against ωB97M-V": {"on_each_member's_sign": {"agree": 2, "disagree": 0}, "on_each_pair's_order": {"agree": 1, "disagree": 0}, "mean_difference": 0.45, "mean_absolute_difference_as_percent_of_the_mean_size": 2.1, "mean_absolute_difference_in_changes_between_members_as_percent_of_their_mean_size": 5.1}, "CCSD(T) against ωB97M-V": {"on_each_member's_sign": {"agree": 2, "disagree": 0}, "on_each_pair's_order": {"agree": 1, "disagree": 0}, "mean_difference": 2.25, "mean_absolute_difference_as_percent_of_the_mean_size": 10.6, "mean_absolute_difference_in_changes_between_members_as_percent_of_their_mean_size": 52.5}}}, {"quantity": "the product's shortest bond from the centre to that ligand, in Å", "methods_and_checks": ["B3LYP-D4 in C-PCM water, with no outer waters. Each species' form was chosen by ωB97M-V, allowing for outer waters, and so needn't be its lowest without them, or in another method."], "members": [{"member": "n = 1", "note": "In [Pt(C₂O₄)(H₂O)₂].", "B3LYP-D4": 2.002}, {"member": "n = 2", "note": "In [Pt(C₂O₄)₂]²⁻.", "B3LYP-D4": 2.029}]}]}